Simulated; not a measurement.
{"formula": "Rb2PdHBr6", "space_group": "C2/m", "property": "electric field gradients and quadrupole couplings", "method": {"name": "r²SCAN+rVV10", "program": "dft", "known_error": "In our tests on 74 crystals, 83 quadrupole couplings of various elements lay typically 10% from the measured ones, and within 25% four times in five, though small ones can be far off."}, "notes": ["The gradients are for atoms at rest. Vzz is the tensor's principal value of largest size. A coupling is the size of eQVzz/h, for the isotope's tabulated quadrupole moment Q (Stone, IAEA, INDC(NDS)-0833, 2021). A site's number counts its element's sites in the structure's order.", "Our tests had no ²H."], "caution": "Some of these results are doubtful; see the notes after them.", "values": {"sites": {"Rb": {"Vzz_1e21_V_per_m2": 1.0, "asymmetry": 0.48, "isotope": "87Rb", "quadrupole_coupling_size_MHz": 3.22, "highest_NQR_line_MHz": 1.67}, "Pd": {"Vzz_1e21_V_per_m2": null}, "H": {"Vzz_1e21_V_per_m2": 0.84, "asymmetry": 0.0, "isotope": "2H", "quadrupole_coupling_size_MHz": 0.058, "highest_NQR_line_MHz": 0.044}, "Br1": {"Vzz_1e21_V_per_m2": 61.5, "asymmetry": 0.0, "Vzz_axis": "towards a neighbouring H", "isotope": "79Br", "quadrupole_coupling_size_MHz": 459, "highest_NQR_line_MHz": 230}, "Br2": {"Vzz_1e21_V_per_m2": 44.6, "asymmetry": 0.08, "Vzz_axis": "towards a neighbouring Pd", "isotope": "79Br", "quadrupole_coupling_size_MHz": 333, "highest_NQR_line_MHz": 167}}}, "structure": {"cell": {"a": 11.787, "b": 7.876, "c": 8.083, "beta": 131.4}, "sites": [["Rb", "4i", 0.2476, 0, 0.7292], ["Pd", "2a", 0, 0, 0], ["H", "2d", 0, 0.5, 0.5], ["Br", "4i", 0.3088, 0, 0.3246], ["Br", "8j", 0.0138, 0.221, 0.7976]], "relaxed_in": "r²SCAN+rVV10", "starting_structure": "a calculated one from the Alexandria database"}, "ground_state": {"method": "r²SCAN+rVV10", "program": "dft", "energy_above_hull_meV_per_atom": 41, "magnetic_order": "none"}, "notes_on_the_results": {"notes": ["In 10²¹ V/m², Vzz comes out as −0.42 (asymmetry 0.24) at Pd. That isn't given as a value, since it's what is left of large parts that cancel, on which our codes have disagreed.", "By Löwdin's projections, Br1's p orbital along the axis of Vzz holds 1.39 electrons, and the two across it 1.95 each on average; Br2's p orbital along the axis of Vzz holds 1.55 electrons, and the two across it 1.95 each on average. These counts move charge from anions to cations, so they compare only between sites with like neighbours, and to about 0.03 electron. In our tests such counts followed large changes of a gradient, but not always those of about 10%.", "At Rb and H, a coarser mesh of k-points may change the gradient by up to a quarter, or by 0.04 × 10²¹ V/m² where it is small.", "The remaining notes are on the crystal's structure and ground state.", "In our runs, under 1% of the halogen-rich crystals that began from a measured structure were metals without moments. So the real crystal may distort, split its valences or take moments, and have a gap, though HSE06 seldom opened one in such a metal's own structure."]}, "run_times": {"this_property": ["r²SCAN+rVV10 single point with electric field gradients, 2 runs (10 atoms): 9 s (9×9×9 k-mesh) and 40 s (1,485 k-points) on 16 vCPUs.", "r²SCAN+rVV10 single point (10 atoms, 7×7×7 k-mesh): 10 s on 16 vCPUs (AMD EPYC).", "Together these used 16 vCPU-minutes."]}}